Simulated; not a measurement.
{"formula": "Mg2VNi9", "space_group": "P4/mmm", "property": "magnetocrystalline anisotropy and orbital moments", "method": {"name": "r²SCAN with spin–orbit coupling, in the projected form, by second variation, summed by tetrahedra, without the spins' canting", "program": "dft", "known_error": "On 20 ferromagnetic metals in our tests, given their measured structures and orders, it had the measured easy direction for 16 and the anisotropy constant within a factor of two for 10, but another order can reverse its sign. r²SCAN has no unique form for spins that can tilt. On 60 random magnets with small cells, in the DFT code but with smearing, older PAW data and coarser k-meshes, the spin–orbit part in its multicollinear form, which we trust less, differed from the projected form's by a median of 21%, and had the other sign for 6."}, "notes": ["These values belong to the calculated collinear order, which may well not be the real one, and another order would have others.", "The anisotropy is for 0 K, and includes the dipolar energy. We haven't tested the orbital moments against measurements.", "An element's sites are numbered as they come in the structure.", "The remaining notes are on the crystal's structure and ground state.", "r²SCAN can give a metal moments that are too large, or that the real one lacks, and can choose the wrong order."], "caution": "The crystal's structure or ground state is in some doubt; see the notes after the results.", "structure": {"cell": {"a": 3.57, "c": 10.73}, "sites": [["Mg", "2g", 0, 0, 0.3305], ["V", "1a", 0, 0, 0], ["Ni", "1c", 0.5, 0.5, 0], ["Ni", "2e", 0, 0.5, 0.5], ["Ni", "2h", 0.5, 0.5, 0.3297], ["Ni", "4i", 0, 0.5, 0.1568]], "relaxed_in": "r²SCAN", "starting_structure": "a calculated one, made by putting other elements into a structure from the Materials Project or the Crystallography Open Database and relaxing it with the learned potential PET-OMat"}, "values": {"anisotropy_constant_MJ_per_m3": 0.082, "anisotropy_energy_meV_per_magnetic_atom": 0.017, "easy_axis": "c", "direction_is_clear_of_the_k_point_error": true, "spin_magnetisation_T": 0.2, "orbital_moments_μB": {"spins along c": {"V": -0.003, "Ni1": 0.006, "Ni2": 0.038, "Ni3": 0.029, "Ni4": 0.013}, "spins along a": {"V": -0.001, "Ni1": 0.005, "Ni2": 0.04, "Ni3": 0.034, "Ni4": 0.011}}}, "ground_state": {"method": "r²SCAN", "program": "dft", "energy_above_hull_meV_per_atom": 39, "magnetic_order": "ferromagnetic", "kind_of_order_is_decided_in_this_method": false}, "notes_on_the_results": {"notes": ["Spin–orbit coupling is added to the collinear state by second variation. In r²SCAN the spin moments within atomic spheres are V −0.23, Ni1 0.09, Ni2 0.60, Ni3 0.48, Ni4 0.21 μB.", "The easy axis is c. Spins at right angles to it, along a, cost 0.0175 meV per magnetic atom more, so K = 0.082 MJ/m³, to within about 0.014 from the k-points and how they are summed.", "In meV per magnetic atom, the energy along a less that along c is made of +0.0212 from spin–orbit coupling in second variation with smearing, −0.0023 from removing the smearing and −0.0015 from the dipolar fields between the atoms (without a sample's shape). Half the change in each element's spin–orbit energy is Mg −0.0002, V +0.0000, Ni +0.0217. That splits what two elements cause together equally between them, and would add up to the first part if second order were exact.", "Orbital moments are means over a site's atoms, projected on orthogonalised (Löwdin) atomic orbitals, in second variation, and positive where parallel to the atom's spin.", "The anisotropy field 2|K|/M would be 1.03 T and the hardness 1.61, but no field, magnetic hardness or energy product is given as a value where μ₀M is under 0.2 T.", "The dipolar part is summed over the spin density of the run without spin–orbit coupling. It leaves out each atom's field on itself, taking an atom to be all the points that lie nearest to it.", "In its projected form, r²SCAN sees the spin density only along the direction that is being tested, so a tilt of the spins away from that direction has no exchange field. Symmetry lets the spins cant when they lie along some of these directions. The projected form leaves out the energy of that canting, which can exceed the whole anisotropy, and reverse its sign.", "The finest k-mesh has 2,304 points. The directions' energies are summed on it by tetrahedra, which have no smearing but converge more slowly with the k-mesh. The density, the spin and orbital moments and the elements' shares have a Gaussian smearing of 0.1 eV. The PAW data and the cutoff, of 528 eV, are the defaults of the DFT code.", "The remaining notes are on the crystal's structure and ground state.", "The magnetic order is undecided, since the lowest states are too close to rank with confidence."]}, "run_times": {"this_property": ["r²SCAN single point (12 atoms, 288 k-points, spin-polarised): 22 s on 4 vCPUs (Intel Xeon).", "NumPy and SciPy, dipolar sum over the spin density: 5 s on 4 vCPUs (Intel Xeon).", "r²SCAN single point with force-theorem magnetic anisotropy, continued from the converged state (12 atoms, 288 k-points, 2,304-point k-mesh for the non-self-consistent bands, spin-polarised): 3.9 min on 4 vCPUs (Intel Xeon).", "Together these used 17 vCPU-minutes."]}}